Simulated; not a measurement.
{"formula": "Ba2Cr3As2O2", "space_group": "I4/mmm", "property": "surface energy and work function", "of": {"face": "(0 0 1)", "terminations": ["As, with 2 Cr at 1.51 Å beneath it as cut", "Ba, with CrO2 at 1.84 Å beneath it as cut"]}, "method": {"name": "r²SCAN on a slab", "program": "dft", "known_error": "In our r²SCAN tests on four faces of Fe and Ni, work functions were 0.25 to 1.0 eV too low, and Fe's mean surface energy matched measurement; other magnets' are untested."}, "notes": ["The slab was started in the crystal's magnetic order, and no other was tried at the face.", "The surface stress is rough: in our test on one face of a metal, it went from 0.8 to 1.9 N/m with the mesh and the thickness.", "The moments are sizes, for each element's outermost atoms, however deep those lie. Each is within a sphere whose radius is about 0.4 of its atom's shortest bond, so a change in that bond at the face changes the value by that alone.", "The cut breaks 23.9 Ba–As (3.41 Å) bonds per nm², for the two new faces together.", "The slab's two sides differ, so its energy and stress are their means, and any pair of numbers is in the order of the terminations.", "The slab is bare and stoichiometric. A learned potential (PET-OMat) chose its cut and starting positions, from which r²SCAN relaxed it, with its middle held. A reconstruction may have been missed, and no other thickness was tried.", "The remaining notes are on the crystal's structure and ground state.", "r²SCAN can give a metal moments that are too large, or that the real one lacks, and can choose the wrong order.", "r²SCAN's large moments on Cr made several metals' volumes over 5% too large in our tests.", "r²SCAN puts the magnetic metals Cr, Fe and Co too low in energy beside many of their compounds, so this crystal's energy above the hull may be too high."], "structure": {"cell": {"a": 4.089, "c": 20.642}, "sites": [["Ba", "4e", 0, 0, 0.4109], ["Cr", "2a", 0, 0, 0], ["Cr", "4d", 0, 0.5, 0.25], ["As", "4e", 0, 0, 0.1768], ["O", "4c", 0, 0.5, 0]], "relaxed_in": "r²SCAN", "starting_structure": "a calculated one from the Open Quantum Materials Database", "slab": {"atoms": 18, "thickness_A": 20.6, "surface_cell": {"a": 4.09, "b": 4.09, "gamma": 90.0}}}, "values": {"mean_surface_energy_J_per_m2": 1.1, "work_function_eV": [5.17, 2.51], "mean_tensile_surface_stress_averaged_over_directions_N_per_m": -0.4, "outer_atoms_move_out_from_slab_middle_A": [{"As": -0.25}, {"Ba": -0.12}], "moment_within_spheres_of_topmost_atoms_μB": [{"Cr": 2.83}, {"Cr": 2.85}], "their_moment_within_spheres_in_the_crystal_μB": [{"Cr": 3.13}, {"Cr": 2.91}]}, "ground_state": {"method": "r²SCAN", "program": "dft", "energy_above_hull_meV_per_atom": 17, "magnetic_order": "antiferromagnetic"}, "notes_on_the_results": {"notes": ["Another cut of this face gives 1.0 J/m², as the mean of its two sides."]}, "run_times": {"this_property": ["The learned potential PET-OMat, first guess at the structure, which DFT may not use (18 atoms): 12 s on 4 vCPUs (AMD EPYC).", "The learned potential PET-OMat, screening and relaxations of candidate slabs, 5 runs: from 9 s (at most 96 atoms) to 2.6 min (at most 96 atoms, 12 faces) on 16 vCPUs, summing to 5.8 min.", "r²SCAN relaxation in a fixed cell, 3 runs (spin-polarised, cell with vacuum): from 54 s (18 atoms, 81 k-points, 5 steps) to 4.2 min (54 atoms, 18 k-points, 8 steps) on 16 vCPUs (AMD EPYC), summing to 7.5 min.", "r²SCAN single point, 6 runs (spin-polarised): from 46 s (18 atoms, 784 k-points) to 2.6 min (54 atoms, 42 k-points, cell with vacuum) on 16 vCPUs (AMD EPYC), summing to 9.7 min.", "r²SCAN relaxation in a fixed cell, unfinished (108 atoms, 14 k-points, spin-polarised, cell with vacuum): 8.2 h on 32 vCPUs (AMD EPYC).", "Together these used 269 vCPU-hours.", "These runs were for 4 cuts of its faces together."]}}